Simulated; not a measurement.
{"formula": "Y2Ti2O7", "space_group": "Fd-3m", "property": "the elastic constants, and the bulk, shear and Young's moduli", "method": {"name": "small strains, starting from the crystal as relaxed in revPBE+D3", "program": "our DFT code", "run_in": "revPBE+D3", "as_run": ["Our DFT code strained the relaxed crystal, in revPBE+D3."], "in_general": "The cell is strained slightly along each independent direction, its atoms are relaxed, and the elastic constants are read from the stresses, in the ground state's own method and magnetic order. The moduli are Hill's means for a dense polycrystal at 0 K. They say how a perfect crystal gives at first, and nothing of when it yields or breaks. Our DFT code, VASP or ABINIT gives the forces and stresses, and our own scripts fit the constants to them. Outside our DFT code they also relax the atoms, and they correct VASP's stress for its cutoff."}, "notes": ["Our DFT code strained the relaxed crystal, in revPBE+D3."], "structure": {"origin_choice": 2, "cell": {"a": 10.095}, "sites": [["Y", "16c", 0, 0, 0], ["Ti", "16d", 0.5, 0.5, 0.5], ["O", "8a", 0.125, 0.125, 0.125], ["O", "48f", 0.4198, 0.125, 0.125]], "relaxed_in": "revPBE+D3", "starting_structure": "a measured one from the Crystallography Open Database"}, "values": {"bulk_modulus_in_GPa": 190, "shear_modulus_in_GPa": 103, "Young's_modulus_in_GPa": 262}, "notes_on_the_results": {"notes": ["Elastic constants in GPa (atoms relaxed under strains of about 1%): C₁₁ = 339, C₁₂ = 115, C₄₄ = 97.9.", "A polycrystal, by Hill's mean: bulk modulus 190 GPa, shear modulus 103 GPa, Young's modulus 262 GPa, Poisson's ratio 0.27."]}, "run_times": {"this_calculation": ["Our DFT code, revPBE+D3 relaxation in a fixed cell for the elastic constants, 2 runs (22 atoms, 4×4×4 k-mesh, 5 steps): 32 to 41 s each on 4 vCPUs."]}}